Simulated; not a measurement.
{"series": "on hydroxylated α-Al₂O₃(0001), with 15.3 bridging OH per nm²: first AlMe₃ monomer binds at O–H and loses Me as CH₄; and in this step a molecule puts one oxygen into the grafted atom's bond to Me", "what_changes": "the molecule", "about": "These values are gathered from the members' own records, and the series may have further members that aren't given here. A pair of members is compared in the methods that have both. The methods disagree on it if two put it in opposite orders, each by more than any stated margin, and it's otherwise too close to tell if one is within that margin. Signs are counted likewise. A percentage is null where the mean size is within the margin. Agreement between methods doesn't show that they're right.", "quantities": [{"quantity": "the barrier from the lowest earlier minimum on the surface to the saddle, in eV", "methods_and_checks": ["Plane-wave PAW DFT on slabs in the DFT code, with no zero-point terms. A learned potential proposed the structures, r²SCAN+rVV10 converged them, and any other method is a single point on those. This sort of step hasn't been checked against measurements. Where 17 of our saddles' energies from the gas were set against experiments, mostly for small molecules on silicon and metals, r²SCAN+rVV10 was off by 0.38 eV on average (70% of their mean size), and too low in 16. On the same structures the error was 0.30 eV (55%) in rev-vdW-DF2, 0.28 eV (51%) in RPBE. RPBE has no dispersion term, so can put a state that dispersion binds, as it does a large adsorbed molecule, far too high. The methods' agreement is therefore also counted without it."], "members": [{"member": "H₂O₂", "r²SCAN+rVV10": 0.35, "HSE06-D3(BJ)": 0.68, "rev-vdW-DF2": 0.2, "RPBE": 0.16, "ωB97M-V": 0.88}, {"member": "N₂O", "r²SCAN+rVV10": 1.49, "HSE06-D3(BJ)": 1.89, "rev-vdW-DF2": 1.38, "RPBE": 1.73, "ωB97M-V": 1.95}], "agreement": {"margin": 0.03, "all methods but RPBE": {"on_each_member's_sign": {"agree": 2, "disagree": 0}, "on_each_pair's_order": {"agree": 1, "disagree": 0}}, "all methods": {"on_each_member's_sign": {"agree": 2, "disagree": 0}, "on_each_pair's_order": {"agree": 1, "disagree": 0}}, "HSE06-D3(BJ) against r²SCAN+rVV10": {"on_each_member's_sign": {"agree": 2, "disagree": 0}, "on_each_pair's_order": {"agree": 1, "disagree": 0}, "mean_difference": 0.365, "mean_absolute_difference_as_percent_of_the_mean_size": 39.7, "mean_absolute_difference_in_changes_between_members_as_percent_of_their_mean_size": 6.1}, "rev-vdW-DF2 against r²SCAN+rVV10": {"on_each_member's_sign": {"agree": 2, "disagree": 0}, "on_each_pair's_order": {"agree": 1, "disagree": 0}, "mean_difference": -0.13, "mean_absolute_difference_as_percent_of_the_mean_size": 14.1, "mean_absolute_difference_in_changes_between_members_as_percent_of_their_mean_size": 3.5}, "ωB97M-V against r²SCAN+rVV10": {"on_each_member's_sign": {"agree": 2, "disagree": 0}, "on_each_pair's_order": {"agree": 1, "disagree": 0}, "mean_difference": 0.495, "mean_absolute_difference_as_percent_of_the_mean_size": 53.8, "mean_absolute_difference_in_changes_between_members_as_percent_of_their_mean_size": 6.1}, "RPBE against r²SCAN+rVV10": {"on_each_member's_sign": {"agree": 2, "disagree": 0}, "on_each_pair's_order": {"agree": 1, "disagree": 0}, "mean_difference": 0.025, "mean_absolute_difference_as_percent_of_the_mean_size": 23.4, "mean_absolute_difference_in_changes_between_members_as_percent_of_their_mean_size": 37.7}}}, {"quantity": "the largest rise on the whole way from the reactants to the products, any desorption included, in eV", "methods_and_checks": ["Plane-wave PAW DFT on slabs in the DFT code, with no zero-point terms. A learned potential proposed the structures, r²SCAN+rVV10 converged them, and any other method is a single point on those. This sort of step hasn't been checked against measurements. Where 17 of our saddles' energies from the gas were set against experiments, mostly for small molecules on silicon and metals, r²SCAN+rVV10 was off by 0.38 eV on average (70% of their mean size), and too low in 16. On the same structures the error was 0.30 eV (55%) in rev-vdW-DF2, 0.28 eV (51%) in RPBE. RPBE has no dispersion term, so can put a state that dispersion binds, as it does a large adsorbed molecule, far too high. The methods' agreement is therefore also counted without it."], "members": [{"member": "H₂O₂", "r²SCAN+rVV10": 0.76, "HSE06-D3(BJ)": 0.7, "rev-vdW-DF2": 0.72, "RPBE": 0.3, "ωB97M-V": 0.88}, {"member": "N₂O", "r²SCAN+rVV10": 1.49, "HSE06-D3(BJ)": 1.89, "rev-vdW-DF2": 1.38, "RPBE": 1.78, "ωB97M-V": 1.95}], "agreement": {"margin": 0.03, "all methods but RPBE": {"on_each_member's_sign": {"agree": 2, "disagree": 0}, "on_each_pair's_order": {"agree": 1, "disagree": 0}}, "all methods": {"on_each_member's_sign": {"agree": 2, "disagree": 0}, "on_each_pair's_order": {"agree": 1, "disagree": 0}}, "HSE06-D3(BJ) against r²SCAN+rVV10": {"on_each_member's_sign": {"agree": 2, "disagree": 0}, "on_each_pair's_order": {"agree": 1, "disagree": 0}, "mean_difference": 0.17, "mean_absolute_difference_as_percent_of_the_mean_size": 20.4, "mean_absolute_difference_in_changes_between_members_as_percent_of_their_mean_size": 63.0}, "rev-vdW-DF2 against r²SCAN+rVV10": {"on_each_member's_sign": {"agree": 2, "disagree": 0}, "on_each_pair's_order": {"agree": 1, "disagree": 0}, "mean_difference": -0.075, "mean_absolute_difference_as_percent_of_the_mean_size": 6.7, "mean_absolute_difference_in_changes_between_members_as_percent_of_their_mean_size": 9.6}, "ωB97M-V against r²SCAN+rVV10": {"on_each_member's_sign": {"agree": 2, "disagree": 0}, "on_each_pair's_order": {"agree": 1, "disagree": 0}, "mean_difference": 0.29, "mean_absolute_difference_as_percent_of_the_mean_size": 25.8, "mean_absolute_difference_in_changes_between_members_as_percent_of_their_mean_size": 46.6}, "RPBE against r²SCAN+rVV10": {"on_each_member's_sign": {"agree": 2, "disagree": 0}, "on_each_pair's_order": {"agree": 1, "disagree": 0}, "mean_difference": -0.085, "mean_absolute_difference_as_percent_of_the_mean_size": 33.3, "mean_absolute_difference_in_changes_between_members_as_percent_of_their_mean_size": 102.7}}}, {"quantity": "the saddle's energy from the gas, in eV", "methods_and_checks": ["Plane-wave PAW DFT on slabs in the DFT code, with no zero-point terms. A learned potential proposed the structures, r²SCAN+rVV10 converged them, and any other method is a single point on those. This sort of step hasn't been checked against measurements. Where 17 of our saddles' energies from the gas were set against experiments, mostly for small molecules on silicon and metals, r²SCAN+rVV10 was off by 0.38 eV on average (70% of their mean size), and too low in 16. On the same structures the error was 0.30 eV (55%) in rev-vdW-DF2, 0.28 eV (51%) in RPBE. RPBE has no dispersion term, so can put a state that dispersion binds, as it does a large adsorbed molecule, far too high. The methods' agreement is therefore also counted without it."], "members": [{"member": "H₂O₂", "r²SCAN+rVV10": -0.5, "HSE06-D3(BJ)": 0.0, "rev-vdW-DF2": -0.51, "RPBE": 0.23, "ωB97M-V": 0.12}, {"member": "N₂O", "r²SCAN+rVV10": 1.13, "HSE06-D3(BJ)": 1.53, "rev-vdW-DF2": 1.08, "RPBE": 1.78, "ωB97M-V": 1.57}], "agreement": {"margin": 0.03, "all methods but RPBE": {"on_each_member's_sign": {"agree": 1, "disagree": 1}, "on_each_pair's_order": {"agree": 1, "disagree": 0}}, "all methods": {"on_each_member's_sign": {"agree": 1, "disagree": 1}, "on_each_pair's_order": {"agree": 1, "disagree": 0}}, "HSE06-D3(BJ) against r²SCAN+rVV10": {"on_each_member's_sign": {"agree": 1, "disagree": 0, "too_close_to_tell": 1}, "on_each_pair's_order": {"agree": 1, "disagree": 0}, "mean_difference": 0.45, "mean_absolute_difference_as_percent_of_the_mean_size": 55.2, "mean_absolute_difference_in_changes_between_members_as_percent_of_their_mean_size": 6.1}, "rev-vdW-DF2 against r²SCAN+rVV10": {"on_each_member's_sign": {"agree": 2, "disagree": 0}, "on_each_pair's_order": {"agree": 1, "disagree": 0}, "mean_difference": -0.03, "mean_absolute_difference_as_percent_of_the_mean_size": 3.7, "mean_absolute_difference_in_changes_between_members_as_percent_of_their_mean_size": 2.5}, "ωB97M-V against r²SCAN+rVV10": {"on_each_member's_sign": {"agree": 1, "disagree": 1}, "on_each_pair's_order": {"agree": 1, "disagree": 0}, "mean_difference": 0.53, "mean_absolute_difference_as_percent_of_the_mean_size": 65.0, "mean_absolute_difference_in_changes_between_members_as_percent_of_their_mean_size": 11.0}, "RPBE against r²SCAN+rVV10": {"on_each_member's_sign": {"agree": 1, "disagree": 1}, "on_each_pair's_order": {"agree": 1, "disagree": 0}, "mean_difference": 0.69, "mean_absolute_difference_as_percent_of_the_mean_size": 84.7, "mean_absolute_difference_in_changes_between_members_as_percent_of_their_mean_size": 4.9}}}, {"quantity": "the adsorption energy, in eV", "methods_and_checks": ["Plane-wave PAW DFT on slabs in the DFT code, with no zero-point terms. A learned potential proposed the structures, r²SCAN+rVV10 converged them, and any other method is a single point on those. This sort of step hasn't been checked against measurements. Where 17 of our saddles' energies from the gas were set against experiments, mostly for small molecules on silicon and metals, r²SCAN+rVV10 was off by 0.38 eV on average (70% of their mean size), and too low in 16. On the same structures the error was 0.30 eV (55%) in rev-vdW-DF2, 0.28 eV (51%) in RPBE. RPBE has no dispersion term, so can put a state that dispersion binds, as it does a large adsorbed molecule, far too high. The methods' agreement is therefore also counted without it."], "members": [{"member": "H₂O₂", "r²SCAN+rVV10": -0.85, "HSE06-D3(BJ)": -0.68, "rev-vdW-DF2": -0.7, "RPBE": 0.07, "ωB97M-V": -0.76}, {"member": "N₂O", "r²SCAN+rVV10": -0.35, "HSE06-D3(BJ)": -0.35, "rev-vdW-DF2": -0.3, "RPBE": 0.05, "ωB97M-V": -0.38}], "agreement": {"margin": 0.03, "all methods but RPBE": {"on_each_member's_sign": {"agree": 2, "disagree": 0}, "on_each_pair's_order": {"agree": 1, "disagree": 0}}, "all methods": {"on_each_member's_sign": {"agree": 0, "disagree": 2}, "on_each_pair's_order": {"agree": 0, "disagree": 0, "too_close_to_tell": 1}}, "HSE06-D3(BJ) against r²SCAN+rVV10": {"on_each_member's_sign": {"agree": 2, "disagree": 0}, "on_each_pair's_order": {"agree": 1, "disagree": 0}, "mean_difference": 0.085, "mean_absolute_difference_as_percent_of_the_mean_size": 14.2, "mean_absolute_difference_in_changes_between_members_as_percent_of_their_mean_size": 34.0}, "rev-vdW-DF2 against r²SCAN+rVV10": {"on_each_member's_sign": {"agree": 2, "disagree": 0}, "on_each_pair's_order": {"agree": 1, "disagree": 0}, "mean_difference": 0.1, "mean_absolute_difference_as_percent_of_the_mean_size": 16.7, "mean_absolute_difference_in_changes_between_members_as_percent_of_their_mean_size": 20.0}, "ωB97M-V against r²SCAN+rVV10": {"on_each_member's_sign": {"agree": 2, "disagree": 0}, "on_each_pair's_order": {"agree": 1, "disagree": 0}, "mean_difference": 0.03, "mean_absolute_difference_as_percent_of_the_mean_size": 10.0, "mean_absolute_difference_in_changes_between_members_as_percent_of_their_mean_size": 24.0}, "RPBE against r²SCAN+rVV10": {"on_each_member's_sign": {"agree": 0, "disagree": 2}, "on_each_pair's_order": {"agree": 0, "disagree": 0, "too_close_to_tell": 1}, "mean_difference": 0.66, "mean_absolute_difference_as_percent_of_the_mean_size": 110.0, "mean_absolute_difference_in_changes_between_members_as_percent_of_their_mean_size": 104.0}}}, {"quantity": "the reaction energy, in eV", "methods_and_checks": ["Plane-wave PAW DFT on slabs in the DFT code, with no zero-point terms. A learned potential proposed the structures, r²SCAN+rVV10 converged them, and any other method is a single point on those. This sort of step hasn't been checked against measurements. Where 17 of our saddles' energies from the gas were set against experiments, mostly for small molecules on silicon and metals, r²SCAN+rVV10 was off by 0.38 eV on average (70% of their mean size), and too low in 16. On the same structures the error was 0.30 eV (55%) in rev-vdW-DF2, 0.28 eV (51%) in RPBE. RPBE has no dispersion term, so can put a state that dispersion binds, as it does a large adsorbed molecule, far too high. The methods' agreement is therefore also counted without it."], "members": [{"member": "H₂O₂", "r²SCAN+rVV10": -4.19, "HSE06-D3(BJ)": -4.17, "rev-vdW-DF2": -4.05, "RPBE": -3.84, "ωB97M-V": -4.21}, {"member": "N₂O", "r²SCAN+rVV10": -3.45, "HSE06-D3(BJ)": -3.56, "rev-vdW-DF2": -3.31, "RPBE": -3.11, "ωB97M-V": -4.03}], "agreement": {"margin": 0.03, "all methods but RPBE": {"on_each_member's_sign": {"agree": 2, "disagree": 0}, "on_each_pair's_order": {"agree": 1, "disagree": 0}}, "all methods": {"on_each_member's_sign": {"agree": 2, "disagree": 0}, "on_each_pair's_order": {"agree": 1, "disagree": 0}}, "HSE06-D3(BJ) against r²SCAN+rVV10": {"on_each_member's_sign": {"agree": 2, "disagree": 0}, "on_each_pair's_order": {"agree": 1, "disagree": 0}, "mean_difference": -0.045, "mean_absolute_difference_as_percent_of_the_mean_size": 1.7, "mean_absolute_difference_in_changes_between_members_as_percent_of_their_mean_size": 17.6}, "rev-vdW-DF2 against r²SCAN+rVV10": {"on_each_member's_sign": {"agree": 2, "disagree": 0}, "on_each_pair's_order": {"agree": 1, "disagree": 0}, "mean_difference": 0.14, "mean_absolute_difference_as_percent_of_the_mean_size": 3.7, "mean_absolute_difference_in_changes_between_members_as_percent_of_their_mean_size": 0.0}, "ωB97M-V against r²SCAN+rVV10": {"on_each_member's_sign": {"agree": 2, "disagree": 0}, "on_each_pair's_order": {"agree": 1, "disagree": 0}, "mean_difference": -0.3, "mean_absolute_difference_as_percent_of_the_mean_size": 7.9, "mean_absolute_difference_in_changes_between_members_as_percent_of_their_mean_size": 75.7}, "RPBE against r²SCAN+rVV10": {"on_each_member's_sign": {"agree": 2, "disagree": 0}, "on_each_pair's_order": {"agree": 1, "disagree": 0}, "mean_difference": 0.345, "mean_absolute_difference_as_percent_of_the_mean_size": 9.0, "mean_absolute_difference_in_changes_between_members_as_percent_of_their_mean_size": 1.4}}}]}